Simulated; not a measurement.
{"formula": "Sr3ZnGe3", "space_group": "C2/m", "property": "relaxed structure and formation energy", "method": {"name": "r²SCAN", "program": "dft", "known_error": "On alloys and other crystals with few anions or none in our tests, it missed measured formation enthalpies by 0.05 eV per atom and volumes by 1.5% on average. Its competing phases and elements may have used any of our builds. Put on one zero, their energies agreed within 0.13 meV per atom in nine of ten, but about one magnetic run in fifty ended in another state."}, "notes": ["A learned potential took the relaxation's first steps, and DFT finished it. No distortion of lower symmetry was looked for, except any that an order of spins or orbitals brings, so the crystal may be unstable against one.", "The hull is built from a list of measured and predicted phases of these elements, in the same method. Most of those were relaxed by a learned potential and then loosely by DFT, which in a few left the potential's cell as it was.", "The states at the Fermi level are averaged over about 0.1 eV.", "A label such as Sr1 counts that element's sites, in the structure's order.", "The formation energy is relative to fcc Sr (ferromagnetic in r²SCAN, unlike the real metal; the moments lower that metal by about 8 meV per Sr atom), hcp Zn and diamond Ge.", "Our list of phases has no other structure of this formula, so none was compared."], "structure": {"cell": {"a": 11.137, "b": 4.764, "c": 14.88, "beta": 111.52}, "sites": [["Sr", "4i", 0.0375, 0, 0.3826], ["Sr", "4i", 0.0981, 0, 0.9226], ["Sr", "4i", 0.2477, 0, 0.2281], ["Zn", "4i", 0.2587, 0, 0.6018], ["Ge", "4i", 0.3688, 0, 0.4639], ["Ge", "4i", 0.3917, 0, 0.9238], ["Ge", "4i", 0.4527, 0, 0.7687]], "relaxed_in": "r²SCAN", "before_relaxation": {"source": "a calculated one from the Alexandria database", "space_group": "C2/m", "cell": {"a": 11.269, "b": 4.78, "c": 14.966, "beta": 111.48}, "sites": [["Sr", "4i", 0.0368, 0, 0.3822], ["Sr", "4i", 0.0992, 0, 0.9225], ["Sr", "4i", 0.248, 0, 0.2278], ["Zn", "4i", 0.2578, 0, 0.6024], ["Ge", "4i", 0.3686, 0, 0.4635], ["Ge", "4i", 0.3917, 0, 0.9241], ["Ge", "4i", 0.4542, 0, 0.7694]]}}, "values": {"formation_energy_eV_per_atom": -0.633, "energy_above_hull_meV_per_atom": 50, "cohesive_energy_eV_per_atom": 3.27, "band_gap_eV": 0.0, "states_at_fermi_level_per_eV_per_atom": 0.14, "unenhanced_sommerfeld_coefficient_mJ_per_K2_per_mol_of_atoms": 0.34, "density_g_per_cm3": 4.94, "volume_Å3_per_atom": 26.23, "magnetic_order": "none", "dimensions_of_bonding": 3, "is_polar": false, "nearest_neighbours_Å": {"Ge–Ge": 2.63, "Zn–Ge": 2.63, "Sr–Ge": 3.2}, "neighbours": {"Sr1": "7 Ge at 3.20 to 3.51 Å, 4 Zn (2 at 3.24, 1 at 3.29 and 1 at 3.39 Å) and 4 Sr (1 at 3.84, 1 at 3.88 and 2 at 3.99 Å)", "Sr2": "7 Ge at 3.26 to 3.32 Å and 6 Sr at 3.68 to 4.09 Å", "Sr3": "6 Ge at 3.26 to 3.32 Å, 2 Zn at 3.50 Å and 6 Sr at 3.68 to 4.06 Å", "Zn": "4 Ge (1 at 2.63, 1 at 2.75 and 2 at 2.76 Å) and 6 Sr at 3.24 to 3.50 Å", "Ge1": "1 Ge at 2.72 Å, 3 Zn (1 at 2.75 and 2 at 2.76 Å) and 6 Sr at 3.20 to 3.51 Å", "Ge2": "2 Ge at 2.63 and 2.64 Å (108° apart) and 7 Sr (3 at 3.26, 2 at 3.27 and 2 at 3.32 Å)", "Ge3": "1 Zn at 2.63 Å, 1 Ge at 2.63 Å (Zn–Ge–Ge 116°) and 7 Sr at 3.28 to 3.32 Å"}, "shortest_distances_of_other_pairs_Å": {"Zn–Zn": 3.8}, "lowest_mixture_of_other_formulas": [{"formula": "SrGe", "space_group": "Cmcm", "share_of_atoms": 0.571, "formation_energy_eV_per_atom": -0.721, "structure_is_from": "the Materials Project"}, {"formula": "SrZnGe", "space_group": "P6_3/mmc", "share_of_atoms": 0.429, "formation_energy_eV_per_atom": -0.63, "structure_is_by_analogy": true}], "energy_above_that_mixture_meV_per_atom": 50}, "notes_on_the_results": {"notes": ["The relaxed crystal is itself among the listed phases, one from Alexandria.", "No moments survive from a start with parallel spins.", "It has no gap, as the valence and conduction bands overlap, by at least 0.30 eV."]}, "run_times": {"relaxation_and_ground_state": ["The learned potential PET-MAD, first guess at the structure, which DFT may not use (14 atoms): 11 s on 4 vCPUs (AMD EPYC).", "r²SCAN single point (14 atoms, 36 k-points, spin-polarised): 36 s on 4 vCPUs (AMD EPYC).", "r²SCAN single point, 3 runs (14 atoms): from 8 s (120 k-points, light settings) to 17 s (120 k-points, spin-polarised, light settings) on 16 vCPUs (AMD EPYC), summing to 34 s.", "r²SCAN relaxation (14 atoms, 120 k-points, 5 steps): 12 s on 16 vCPUs (AMD EPYC).", "r²SCAN single point with band energies, 3 runs (14 atoms, 144 k-points): from 7 s (bands at 24 k-points) to 39 s (bands at 215 k-points) on 16 vCPUs (AMD EPYC), summing to 61 s.", "Together these used 32 vCPU-minutes."]}}